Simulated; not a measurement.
{"formula": "Tl5PaTe5", "space_group": "C2/m", "property": "orbital make-up of the electronic states", "method": {"name": "r²SCAN+rVV10, with Löwdin's projections of the states", "program": "our DFT code", "known_error": "In our tests on 61 crystals, our DFT code and VASP agreed within 0.05 eV on a centre and 1 point on a share nine times in ten, but another choice of orbitals often changes a share by 10 to 60% of itself, and typically moves a centre by 0.1 eV, or by 0.3 for an early metal's d and 0.7 for a metal's p."}, "notes": ["Our DFT code projects the states on free atoms' orbitals, made orthogonal by Löwdin's method, and our own script averages over energy, so counts and shares are approximate.", "A shell's centre is the mean energy of the middle 80% of its filled states, over all its element's atoms, and its marks are the means around their 10% and 90% points. Its count includes its share of the bonds, so a formally empty shell has one too.", "In reality the 5f states of Pa are much changed by spin–orbit coupling and by correlation, which are left out, so their figures are only a rough guide.", "The shares of the highest filled and the lowest empty state are means over any states that are degenerate with them. Those within 0.3 eV can differ, since a flatter band nearby can outweigh that state.", "The rest of the states lies in shells that aren't named, such as most elements' outer s, or in no orbital, as between the atoms. Most metals' empty p shells aren't projected on, so their neighbours' counts and shares take in part of that weight.", "The d shell of Pa is wide enough to take in part of the neighbours' states, so its weight in the filled states can be too high.", "These states are calculated without spin–orbit coupling, which would split Te 5p and Tl 6p.", "The remaining notes are on the crystal's structure and ground state.", "Few compounds of Pa have been made, so a missing competing phase is likelier than usual.", "Without spin–orbit coupling, a narrow gap in r²SCAN+rVV10 of a compound of Sb, Te, Hg or Tl can be too wide as well as too narrow.", "With spin–orbit coupling a gap in r²SCAN+rVV10 is usually too narrow, so it needn't be nearer the real one than the gap without."], "structure": {"cell": {"a": 14.706, "b": 6.447, "c": 9.525, "beta": 112.54}, "sites": [["Tl", "2a", 0, 0, 0], ["Tl", "4i", 0.3041, 0, 0.1872], ["Tl", "4i", 0.3521, 0, 0.7068], ["Pa", "2c", 0, 0, 0.5], ["Te", "2d", 0, 0.5, 0.5], ["Te", "4i", 0.1487, 0, 0.8121], ["Te", "4i", 0.1613, 0, 0.3846]], "relaxed_in": "r²SCAN+rVV10", "starting_structure": "a calculated one from the Alexandria database"}, "values": {"filled_shells": {"Tl 6s": {"electrons_per_atom": 1.9, "centre_eV": -4.91, "lower_mark_eV": -6.3, "upper_mark_eV": -1.0}, "Tl 6p": {"electrons_per_atom": 1.1, "centre_eV": null, "lower_mark_eV": null, "upper_mark_eV": -1.0}, "Pa 6d": {"electrons_per_atom": 2.8, "centre_eV": null, "lower_mark_eV": null, "upper_mark_eV": -0.8}, "Pa 5f": {"electrons_per_atom": 1.7, "centre_eV": -0.97, "lower_mark_eV": -2.4, "upper_mark_eV": -0.2}, "Te 5s": {"electrons_per_atom": 1.7, "centre_eV": -10.5, "lower_mark_eV": -11.5, "upper_mark_eV": -8.3}, "Te 5p": {"electrons_per_atom": 4.2, "centre_eV": -1.89, "lower_mark_eV": -4.4, "upper_mark_eV": -0.6}}, "shares_within_0.3_eV_of_the_valence_band_top_percent": {"Te 5p": 52, "Pa 5f": 19, "Tl 6s": 18, "Pa 6d": 5, "Tl 6p": 3, "Te 5s": 1, "the rest": 1}, "shares_within_0.3_eV_of_the_conduction_band_bottom_percent": {"Pa 5f": 85, "Tl 6p": 9, "Te 5p": 3, "Pa 6d": 1, "Tl 6s": 1, "the rest": 1}, "shares_of_the_highest_filled_state_percent": {"Te 5p": 44, "Pa 5f": 35, "Tl 6s": 18, "Tl 6p": 1, "the rest": 1}, "shares_of_the_lowest_empty_state_percent": {"Pa 5f": 55, "Tl 6p": 35, "Tl 6s": 3, "Te 5s": 3, "Te 5p": 2, "Pa 6d": 1, "the rest": 1}}, "ground_state": {"method": "r²SCAN+rVV10", "program": "our DFT code", "energy_above_hull_meV_per_atom": 66, "magnetic_order": "none"}, "notes_on_the_results": {"notes": ["Part of Tl 6p lies far down, among the s bands, which pull its lower mark down to −10.6 eV, and can pull its centre too, which comes out at −3.41 eV, so neither is given as a value.", "Part of Pa 6d lies far down, among the s bands, which pull its lower mark down to −10.2 eV, and can pull its centre too, which comes out at −3.19 eV, so neither is given as a value.", "Energies are from the valence-band top, and states are counted down to −12 eV, or −17 for Tl 6s, Tl 6p, Pa 6d, Te 5s and Te 5p. A shell may have gaps between its marks, so its centre is a mean and needn't be a level. Weight in a distant band can pull a mark far out, and the centre too."]}, "run_times": {"this_property": ["Our DFT code, r²SCAN+rVV10 single point with density of states (11 atoms, 100 k-points, 700-point k-mesh for the density of states): 73 s on 16 vCPUs (Intel Xeon)."]}}